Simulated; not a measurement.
{"formula": "K2FeP2O7", "space_group": "P-42_1m", "property": "refractive index and optical absorption", "method": {"name": "r²SCAN+U by independent particles, moved to HSE06's gap, without excitons, local fields, phonons or spin–orbit coupling", "program": "dft", "known_error": "We have no test on magnets, and in our tests on 54 other crystals with direct gaps over 1.2 eV, it missed the refractive index measured below the gap by 3% on average."}, "notes": ["In a magnet one shift for all transitions is crude, and those within an ion's own shell, which colour many such crystals, are missing.", "The onsets share the error of HSE06's gap. In our tests on 44 magnetic insulators of 3d metals, HSE06 missed the measured gap, mostly an edge of absorption, by 0.7 eV on average, and was usually too wide.", "The remaining notes are on the crystal's structure and ground state.", "In our tests on oxides, the gap in r²SCAN with a U missed measured ones by 0.5 eV on average, and was about as often too wide as too narrow.", "r²SCAN+U can choose the wrong magnetic order, or give one to a crystal that really has none."], "caution": "The crystal's structure or ground state is in some doubt; see the notes after the results.", "values": {"refractive_index_at_long_wavelengths": 1.57, "electronic_permittivity": 2.45, "refractive_index_at_589_nm": 1.58, "refractive_index_at_589_nm_by_polarisation": {"across c": 1.57, "along c": 1.59}, "birefringence_at_long_wavelengths": 0.011, "birefringence_at_589_nm": 0.011, "abbe_number": 62, "onset_of_direct_absorption_at_1_per_μm_eV": 4.63, "onset_above_band_gap_eV": 0.37, "onset_of_direct_absorption_at_10_per_μm_eV": 6.9, "direct_absorption_at_589_nm_per_μm": 0, "efficiency_of_an_ideal_solar_cell_0.5_μm_thick_by_direct_absorption_percent": 0.0}, "structure": {"cell": {"a": 8.118, "c": 5.511}, "sites": [["K", "4e", 0.1656, 0.6656, 0.4897], ["Fe", "2a", 0, 0, 0], ["P", "4e", 0.3665, 0.8665, 0.0389], ["O", "2c", 0, 0.5, 0.863], ["O", "4e", 0.3643, 0.8643, 0.7675], ["O", "8f", 0.0763, 0.2068, 0.8385]], "relaxed_in": "r²SCAN+U (U = 2.5 eV on Fe)", "starting_structure": "a measured one from the Crystallography Open Database"}, "ground_state": {"method": "r²SCAN+U", "program": "dft", "energy_above_hull_meV_per_atom": 0, "magnetic_order": "antiferromagnetic"}, "notes_on_the_results": {"notes": ["Every transition is moved up by 0.86 eV, which makes the least direct gap 4.26 eV, as in HSE06. That is also its band gap.", "The transition across r²SCAN+U's least direct gap, at Z, is forbidden or nearly so: its Kane energy 2|p|²/m is under 0.01 eV. No transition at that point up to 3.0 eV higher has a mean Kane energy of 1 eV.", "Direct absorption that is under 1 per μm, but can still matter in a thick piece, begins at the least direct gap of 4.26 eV.", "Some polarisation reaches 1 per μm at 4.62 eV, and each has done so by 5.61 eV. But they don't all reach it at once until 5.98 eV. By axis, it is first reached at 5.60 eV across c and 4.62 eV along c.", "Up to 11 eV, the mean ε₂, smoothed, has peaks of 0.12 at 4.7 eV and 0.66 at 7.8 eV.", "The remaining notes are on the crystal's structure and ground state.", "Learned potentials relaxed some other structures of this formula and put them higher, and DFT didn't calculate them, so one may still be lower."]}, "run_times": {"this_property": ["HSE06 single point with band energies (24 atoms, 16 k-points, bands at 2 k-points, spin-polarised): 63 s on 16 vCPUs (AMD EPYC).", "r²SCAN+U single point with independent-particle optics, 2 runs (24 atoms, 175 k-points, spin-polarised): 80 s (1 k-point for the optics, 49 empty bands) and 13 min (86 empty bands) on 16 vCPUs (AMD EPYC).", "Together these used 4.1 vCPU-hours."]}}